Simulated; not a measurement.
{"formula": "Cs2Cd3ZnF12", "space_group": "R-3m", "property": "band gap", "method": {"name": "HSE06, without phonons or spin–orbit coupling", "program": "dft", "known_error": "In our tests HSE06 and r²SCAN disagreed on which magnets are half-metals, as on Co₂MnSi and Co₂FeSi, and we have no test of one spin's gap against measurement."}, "notes": ["HSE06 exaggerates a metal's splitting of the spins, and can make a half-metal of one that really has no such gap, or no moments.", "The calculation keeps the crystal's symmetry, so it could miss a gap that needs orbitals or charges to order, or atoms to pair.", "The remaining notes are on the crystal's structure and ground state.", "Without a U, r²SCAN can turn an insulating oxide or halide with moments into a metal.", "r²SCAN can give a metal moments that are too large, or that the real one lacks, and can choose the wrong order."], "caution": "The crystal's structure or ground state is in some doubt; see the notes after the results.", "structure": {"cell": {"a": 7.761, "c": 18.816}, "sites": [["Cs", "6c", 0, 0, 0.3614], ["Cd", "9d", 0.5, 0, 0.5], ["Zn", "3a", 0, 0, 0], ["F", "18h", 0.1193, 0.8807, 0.9432], ["F", "18h", 0.1327, 0.8673, 0.2035]], "relaxed_in": "r²SCAN", "starting_structure": "a calculated one from the Alexandria database"}, "values": {"band_gap_eV": 0.0, "gap_of_one_spin_eV": 6.58, "sizes_of_the_largest_moments_within_atomic_spheres_μB": {"Zn": 0.23, "F": 0.15, "Cd": 0.1}}, "ground_state": {"method": "r²SCAN", "program": "dft", "energy_above_hull_meV_per_atom": 40, "band_gap_eV": 0.0, "magnetic_order": "ferromagnetic"}, "notes_on_the_results": {"notes": ["It is a half-metal in HSE06: the majority spin has a gap of 6.58 eV, with the Fermi level about 0.6 eV above the gap's lower edge.", "In r²SCAN it is a half-metal too.", "The remaining notes are on the crystal's structure and ground state.", "The Zn ions lie on a symmetry axis and, by a rough count from the net moment, may have their d level partly filled. Uniform strains that split it led to no clearly lower state, but no run started from a Jahn–Teller distortion that alternates from ion to ion. So r²SCAN could have missed a gap that needs such a distortion, or an order of the orbitals or charges.", "The ground state's Fermi level lies about 0.5 eV below a gap of about 4.5 eV, with 2 holes between them for every 18 atoms."]}, "run_times": {"this_property": ["HSE06 single point with band energies (18 atoms, 4×4×4 k-mesh, bands at 5 k-points, spin-polarised): 3.0 min on 16 vCPUs (Intel Xeon)."]}}